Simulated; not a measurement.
{"formula": "AuIn2Ga2", "space_group": "P4/mbm", "property": "relaxed structure and formation energy", "method": {"name": "r²SCAN", "program": "dft", "known_error": "On alloys and other crystals with few anions or none in our tests, it missed measured formation enthalpies by 0.05 eV per atom and volumes by 1.5% on average. Its competing phases and elements may have used any of our builds. Put on one zero, their energies agreed within 0.13 meV per atom in nine of ten, but about one magnetic run in fifty ended in another state."}, "notes": ["A learned potential took the relaxation's first steps, and DFT finished it. No distortion of lower symmetry was looked for, except any that an order of spins or orbitals brings, so the crystal may be unstable against one.", "The values with spin–orbit coupling rest on a further run, with no atom moved. All the others leave it out.", "The hull is built from a list of measured and predicted phases of these elements, in the same method. Most of those were relaxed by a learned potential and then loosely by DFT, which in a few left the potential's cell as it was.", "In our tests the cohesive energies of 22 transition metals missed by 0.4 eV per atom on average, and a compound carries its elements' errors in proportion.", "The states at the Fermi level are averaged over about 0.1 eV.", "The formation energy is relative to fcc Au, tetragonal In and α-Ga.", "Our list of phases has no other structure of this formula, so none was compared."], "values": {"formation_energy_eV_per_atom": -0.035, "energy_above_hull_meV_per_atom": 153, "cohesive_energy_eV_per_atom": 2.81, "band_gap_eV": 0.0, "states_at_fermi_level_per_eV_per_atom": 0.38, "unenhanced_sommerfeld_coefficient_mJ_per_K2_per_mol_of_atoms": 0.9, "density_g_per_cm3": 8.82, "volume_Å3_per_atom": 21.31, "magnetic_order": "none", "formation_energy_with_spin_orbit_eV_per_atom": -0.038, "band_gap_with_spin_orbit_eV": 0.0, "states_at_fermi_level_with_spin_orbit_per_eV_per_atom": 0.38, "dimensions_of_bonding": 3, "is_polar": false, "nearest_neighbours_Å": {"Ga–Ga": 2.59, "Au–Ga": 2.6, "In–Ga": 2.96}, "neighbours": {"Au": "4 Ga at 2.60 Å and 8 In at 3.42 Å [cuboctahedron]", "In": "6 Ga (2 at 2.96 and 4 at 3.17 Å), 5 In (1 at 3.34 and 4 at 3.50 Å) and 4 Au at 3.42 Å", "Ga": "1 Ga at 2.59 Å, 2 Au at 2.60 Å and 6 In (2 at 2.96 and 4 at 3.17 Å)"}, "lowest_mixture_of_other_formulas": [{"formula": "AuIn2", "space_group": "Fm-3m", "share_of_atoms": 0.6, "formation_energy_eV_per_atom": -0.312, "structure_is_from": "the Materials Project"}, {"formula": "Ga", "share_of_atoms": 0.4}], "energy_above_that_mixture_meV_per_atom": 153}, "structure": {"cell": {"a": 6.705, "c": 4.74}, "sites": [["Au", "2a", 0, 0, 0], ["In", "4h", 0.1762, 0.6762, 0.5], ["Ga", "4g", 0.3637, 0.8637, 0]], "relaxed_in": "r²SCAN", "before_relaxation": {"source": "a calculated one from the Alexandria database", "space_group": "P4/mbm", "cell": {"a": 6.735, "c": 4.973}, "sites": [["Au", "2a", 0, 0, 0], ["In", "4h", 0.1757, 0.6757, 0.5], ["Ga", "4g", 0.363, 0.863, 0]]}}, "notes_on_the_results": {"notes": ["No moments survive from a start with parallel spins."]}, "run_times": {"relaxation_and_ground_state": ["The learned potential PET-MAD, first guess at the structure, which DFT may not use (10 atoms): 12 s on 4 vCPUs (AMD EPYC).", "r²SCAN single point, 4 runs (10 atoms): from 10 s (144 k-points, light settings) to 16 s (144 k-points, spin-polarised, light settings) on 4 vCPUs, summing to 52 s.", "r²SCAN relaxation (10 atoms, 180 k-points, 5 steps): 8 s on 16 vCPUs (Intel Xeon).", "r²SCAN single point with band energies (10 atoms, 216 k-points, bands at 128 k-points): 10 s on 16 vCPUs (Intel Xeon).", "r²SCAN single point with density of states (10 atoms, 108 k-points, 864-point k-mesh for the density of states): 26 s on 4 vCPUs (Intel Xeon).", "r²SCAN+SOC single point with density of states (10 atoms, 108 k-points, 864-point k-mesh for the density of states): 21 s on 16 vCPUs (Intel Xeon).", "Together these used 16 vCPU-minutes."]}}